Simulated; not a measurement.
{"step": "H2O* + Cl* → HCl* + OH*", "face": "TaSi₂(10-12)", "about": "Part of a network of reactions for the thermal atomic layer deposition of TaSi2 on itself. The slab was cut from the crystal at rev-vdW-DF2's lattice (a = 4.800, c = 6.586 Å), and is 7.6 Å thick, with its lowest 52% of atoms held and Si outermost. In rev-vdW-DF2 it had the lowest surface energy of 24 endings of 6 low-index faces that aren't polar, each in its smallest cell, at chemical potentials midway between those of the film's equilibria with its two neighbouring solids. In rev-vdW-DF2's tests of this slab with Cl, CO and an adatom, a finer k-mesh than the energies' moved an energy of adsorption by up to 0.009 eV (0.6%), a wider cell (where the site was the same) by 0.01 eV (0.7%), and more held layers by 0.06 eV (3.8%), where the percentages are of those energies' mean size.", "method": "Plane-wave PAW DFT in our DFT code. rev-vdW-DF2 made the structures and vibrations, from starts that learned potentials proposed, and r²SCAN+rVV10, optB88-vdW and RPBE are single points on those structures. optB88-vdW is close kin to rev-vdW-DF2, so their agreement shows little, and RPBE has no dispersion, so it binds large fragments too weakly. A star marks what is adsorbed. Each fragment is alone in its cell on a clean face, where a film that grows is crowded and rough. Energies are electronic, with no zero-point energy unless they say so. The slab is Ta27Si60, with its lowest 45 atoms held, in a cell of 1.53 nm² by 25 Å, with a dipole correction. Its k-mesh is 2×2 shifted for structures and 3×3 shifted for energies, which are extrapolated from a Gaussian smearing of 0.2 eV. Each energy had a search for lower electronic states. rev-vdW-DF2's also tested for a magnet, and the other methods have spin only where it found one. Wavenumbers are with the slab held still, so by the reduced mass the stretch of a bond to one of its atoms is too low, by up to about half where that atom is much the lighter. Reactants and products are each at their lowest found, and apart, from runs that aren't among those timed here. Atoms count as bonded within 1.22 times the sum of their covalent radii plus 0.1 Å, and hollows of different stacking aren't told apart.", "search": "The learned potential PET-MAD began 18 scans and 40 guesses with the bonds half made, and refined the lowest, which it also tried at 24 other places. Another learned potential climbed from 32 copies of the lowest tops. DFT tried 3 of the lowest paths, and a lower one may exist. Moves between sites and conformers are taken to be faster than the step. One calculator jumped between all these structures, which is the likely cause of any warning on its trajectory's energy.", "known_errors": ["Against 15 barriers of small molecules on Ru, Rh, Ir and NiAl, derived from measurements (three are those of functionals that match molecular beams, one of them RPBE), the mean absolute error was 0.41 eV (46% of the mean size) in rev-vdW-DF2, 0.50 (55%) in r²SCAN+rVV10, 0.35 (39%) in optB88-vdW and 0.16 (18%) in RPBE. On average rev-vdW-DF2 put the 7 from the gas 0.56 eV (77%) too low, the 5 splittings on the surface 0.29 eV (31%) too low and the 3 recombinations 0.28 eV (22%) too high. In rev-vdW-DF2, 29 differences between them of over 0.2 eV (0.87 on average) were 58% off, and 86% had the right sign. So rev-vdW-DF2 missed our pass mark (0.2 eV and 25%, with differences under 50% off and 85% right in sign). RPBE met it. Trends between faces are barely tested. No measured case had a halogen, a precursor or a large ligand, or was on Mo or a silicide.", "A random 162 steps were searched again on PET-MAD alone, about three times as hard and from another seed. In rev-vdW-DF2 its top was over 0.1 eV lower (about 14% of a typical barrier) in 24, and that much higher in 11. Only 10 of the lower ones were converged saddles that lead to the products, and those were at most 0.5 eV lower.", "As a test of the program alone, VASP made r²SCAN+rVV10 single points on the same structures for 1099 steps of smaller fragments without spin. Its barriers differed from our DFT code's by a mean 0.004 eV (0.6% of their mean size), and by at most 0.03."], "outcome": "The top is a saddle that was converged on DFT's forces, with a negative curvature along its mode. DFT relaxations from its two sides gave the structures before and after it. Those could stop at 0.05 eV/Å, so either may be a shelf and no true minimum.", "top_above_the_reactants_eV": {"rev-vdW-DF2": 0.55, "r²SCAN+rVV10": 0.68, "optB88-vdW": 0.5, "RPBE": 0.44, "range": "0.24 eV, 44% of their mean size (0.18 eV without RPBE)"}, "reaction_energy_eV": {"rev-vdW-DF2": 0.42, "r²SCAN+rVV10": 0.48, "optB88-vdW": 0.36, "RPBE": 0.31, "range": "0.17 eV, 43% of their mean size (0.12 eV without RPBE)", "signs": "agree"}, "rates": {"about": "By transition-state theory, at kT/h over the highest in free energy of the top and the two sides, with no tunnelling, diffusion or count of equivalent paths. Where two fragments meet, a constant is per site, and is to be multiplied by both coverages. The adsorbate's atoms vibrate harmonically on a rigid slab, with imaginary modes and those under 50 cm⁻¹ raised to that, which understates the entropy of what is loosely bound.", "°C": [200, 300, 400], "forward": {"rev-vdW-DF2_zero_point_change_to_the_top_eV": -0.13, "rev-vdW-DF2_prefactor_over_the_top_at_300_°C_per_s": "1.7e+12", "log10_rate_constant_per_s": {"rev-vdW-DF2": [7.8, 8.6, 9.1], "r²SCAN+rVV10": [6.4, 7.4, 8.1], "optB88-vdW": [8.3, 9.0, 9.4], "RPBE": [9.0, 9.6, 9.9], "range": [2.6, 2.2, 1.8], "range_without_RPBE": [1.9, 1.6, 1.3]}}, "backward": {"rev-vdW-DF2_zero_point_change_to_the_top_eV": -0.03, "rev-vdW-DF2_prefactor_over_the_top_at_300_°C_per_s": "6.3e+11", "log10_rate_constant_per_s": {"rev-vdW-DF2": [10.8, 10.9, 11.0], "r²SCAN+rVV10": [9.9, 10.2, 10.4], "optB88-vdW": [10.6, 10.8, 10.9], "RPBE": [10.8, 10.9, 11.0], "range": [0.9, 0.7, 0.6], "range_without_RPBE": [0.9, 0.7, 0.6]}}}, "in_rev-vdW-DF2": {"apart": {"H2O*": "O to 1 Ta", "Cl*": "Cl to 1 Si and 1 Ta", "HCl*": "no bond to the slab", "OH*": "O to 1 Si and 1 Ta"}, "along_the_path": {"before": {"eV_against_the_top_on_the_structures_mesh": -0.28, "parting_O1–H3_Å": 1.01, "forming_H3–Cl4_Å": 2.09, "bonded": "O to 1 Si; Cl to 1 Si"}, "top": {"eV_against_the_top_on_the_structures_mesh": 0.0, "parting_O1–H3_Å": 1.38, "forming_H3–Cl4_Å": 1.45, "bonded": "O to 1 Si"}, "after": {"eV_against_the_top_on_the_structures_mesh": -0.02, "parting_O1–H3_Å": 1.68, "forming_H3–Cl4_Å": 1.34, "bonded": "O to 1 Si"}}, "at_the_top": {"bonds_to_the_slab_Å": {"O1–Si(s)": [1.75]}, "own_bonds_Å": {"O1–H2": 0.98, "H3–Cl4": 1.45}, "bader_charge_e": -0.79, "bader_charges_e": {"O1": -1.34, "H2": 0.58, "H3": 0.47, "Cl4": -0.5}, "work_function_eV": {"clean": 4.94, "with_it": 4.94}, "largest_move_of_a_slab_atom_Å": 0.14, "wavenumbers_cm-1": "178i 43 101 122 211 299 420 784 880 1061 1145 3623", "structure_Å": "O1 0.00 0.00 1.35; H2 -0.34 -0.81 1.77; H3 -0.54 1.16 1.88; Cl4 -1.12 2.38 2.39; Si(s) 0.39 -0.11 -0.36"}}, "run_times": ["a search for a fragment's poses with the learned potential PET-MAD (90 atoms): 179 s on 16 vCPUs (AMD EPYC).", "a search for a step's saddles with the learned potential PET-MAD (91 atoms): 3,086 s on 16 vCPUs (Intel Xeon).", "rev-vdW-DF2 search for a saddle and its ends in our DFT code, with the learned potential PET-MAD choosing the steps, 2 runs (91 atoms): 437 to 836 s each on 16 vCPUs (AMD EPYC).", "rev-vdW-DF2 relaxation of a slab in our DFT code (87 atoms): 36 s on 16 vCPUs (AMD EPYC).", "rev-vdW-DF2 single point on a slab in our DFT code, with a search for lower electronic states, 3 runs (87 to 91 atoms): 24 to 520 s each on 16 vCPUs (AMD EPYC).", "r²SCAN+rVV10 single point on a slab in our DFT code, with a search for lower electronic states, 2 runs (87 to 91 atoms): 135 to 263 s each on 16 vCPUs (AMD EPYC, Intel Xeon).", "optB88-vdW single point on a slab in our DFT code, with a search for lower electronic states, 2 runs (87 to 91 atoms): 43 to 115 s each on 16 vCPUs (AMD EPYC, Intel Xeon).", "RPBE single point on a slab in our DFT code, with a search for lower electronic states, 2 runs (87 to 91 atoms): 48 to 55 s each on 16 vCPUs (AMD EPYC).", "searches for saddles and their ends with a learned potential, and not DFT (91 atoms): 28 s on one shared H100.", "rev-vdW-DF2 force constants of an adsorbate by finite differences in our DFT code (91 atoms): 447 s on 16 vCPUs (AMD EPYC)."]}